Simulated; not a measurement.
{"formula": "Ti3V2Ga3", "space_group": "Immm", "property": "magnetic ground state among collinear orders", "method": {"name": "r²SCAN", "program": "dft", "known_error": "On metals of V to Ni other than oxides and halides in our tests, it told rightly whether a magnet has a net moment or is an antiferromagnet in 82 of 96, made strong magnets' net moments 14% too large on average, and gave moments to 13 of 22 that have no magnetic order. Its competing phases and elements may have used any of our builds. Put on one zero, their energies agreed within 0.13 meV per atom in nine of ten, but about one magnetic run in fifty ended in another state."}, "notes": ["The moments are spins alone, and a site's is that within a sphere whose radius is about 0.4 of its atom's shortest bond.", "A label such as Ti1 counts that element's sites, in the structure's order.", "Plain r²SCAN's moments in the antiferromagnetic metals that we tested were about right where the measured ones are large, but 1 to 2 μB too high where those are about 2 μB or less. Plain r²SCAN also gives moments, small or large, to many metals that have no magnetic order."], "caution": "Some of these results are doubtful; see the notes after them.", "values": {"magnetic_order": "antiferromagnetic", "kind_of_order_is_decided_in_this_method": true, "net_moment_μB_per_formula_unit": 0.0, "site_moments_μB": {"Ti1": [0.47, -0.47], "V": [1.19, -1.19]}, "list_of_orders": [{"order": "the ground state's order (spins opposed in all of the V–V pairs at 2.69 Å, none of the Ti1–Ti1 pairs at 3.24 Å and none of the Ti1–V pairs at 4.52 Å)", "energy_meV_per_magnetic_atom": -47}, {"order": "spins opposed in all of the V–V pairs at 2.69 Å, none of the Ti1–Ti1 pairs at 3.24 Å and half of the Ti1–V pairs at 4.52 Å", "energy_meV_per_magnetic_atom": -28}, {"order": "spins opposed in half of the V–V pairs at 2.69 Å, none of the Ti1–Ti1 pairs at 3.24 Å and all of the Ti1–V pairs at 4.52 Å (0.6 μB on V)", "energy_meV_per_magnetic_atom": -6.3}, {"order": "parallel spins (0.2 μB on V)", "energy_meV_per_magnetic_atom": 0}]}, "structure": {"cell": {"a": 3.241, "b": 4.274, "c": 17.581}, "sites": [["Ti", "2a", 0, 0, 0], ["Ti", "4j", 0.5, 0, 0.3765], ["V", "4i", 0, 0, 0.257], ["Ga", "2c", 0.5, 0.5, 0], ["Ga", "4j", 0.5, 0, 0.1405]], "relaxed_in": "r²SCAN", "starting_structure": "a calculated one from the Alexandria database"}, "ground_state": {"method": "r²SCAN", "program": "dft", "energy_above_hull_meV_per_atom": 62}, "notes_on_the_results": {"notes": ["By their coarse meshes of k-points, the list's energies can be several meV off.", "The crystal lies 62 meV per atom above another structure of this formula, one built by analogy with a form of Ti₃V₂Si₃, in space group P6_3/mcm.", "Spins are opposed in all of the V–V pairs at 2.69 Å and in none at 3.24 Å. The spins form alternating (010) layers, 2.1 Å apart.", "This is the lowest state found from 20 collinear starts. The list's distances and energies, per V, are from rougher runs with fewer k-points, on one structure close to the final one. With the two compared states relaxed and with the full k-points, this state lies 28 meV per V below parallel spins. The list leaves out further states, from +0.7 up."]}}